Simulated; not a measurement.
{"property": "segregation of a dopant, solute or vacancy to a planar fault", "host": "Hf", "host_structure": "hcp", "fault": "I2 stacking fault on (0 0 0 1)", "guest": "Ti on a site of Hf", "series": ["Guests on sites of Hf at the I2 stacking fault on (0 0 0 1) in hcp Hf"], "definition": "A segregation energy is that of the cell with the guest at a site, less that with it at the reference, 11.4 Å from the fault's middle. A negative one means that the fault binds the guest.", "method": "r²SCAN, with plane waves and PAW, in a fixed periodic cell of 120 sites, in which the faults lie 25 Å apart and the guest 11.1 Å from its images. The learned potential PET-MAD, which knows no charge, relaxed 12 starts, with the guest or its neighbours pushed off each site. r²SCAN relaxed every atom, from each ideal site, keeping each start's symmetry. The plane waves faded out smoothly about a cutoff of 360 eV, with Gaussian smearing of 0.2 eV, and energies are taken to zero width. It was relaxed on 3×3×1 k-points, and its energy is on 6×6×2. The DFT code's search for lower electronic states ran on each final structure, on the coarser mesh, and included magnetic ones. PBEsol and RPBE repeated the main sites as single points on r²SCAN's structures, at 330 and 330 eV. The structures were scaled by 0.989 for PBEsol and 1.012 for RPBE, which brings the pure host to that functional's own volume. There is no spin–orbit coupling, and no vibration or temperature. Neighbours are listed out to 3.81 Å, or to 1.22 times the nearest one's distance if that is more.", "known_errors": "No segregation energy has been checked directly. The changes that they imply in an intrinsic fault's energy missed their check against four measured alloys of Cu and Ag, with 5 to 10% of solute: all fell, as measured, but the median error was 75% (8 mJ/m²), and the three of Cu fell too far. Wider or longer cells, or denser k-meshes, moved the energies of ten substitutional solutes in nonmagnetic elemental metals by 0.005 eV (5%) on average, and at most by 0.02. Larger cells weren't tried in compounds. A search with three times the starts and no symmetry changed one of 13 cases drawn at random, none of them an interstitial, by over 0.01 eV. That was Ni in TiN, by 0.06, which can leave its site in several directions. A metal's expansion is an estimate, corrected by the finer mesh's stress and a guessed stiffness, and can differ by 0.05 Å from its relaxed structure's.", "segregation_energy_on_the_site_nearest_the_fault's_middle_eV": {"r2SCAN": 0.023, "PBEsol": 0.012, "RPBE": 0.022}, "agreement": "The methods agree on the sign. They span 0.011, or 58% of their mean size.", "lowest_site_near_the_fault": {"height_ang": -3.83, "segregation_energy_eV": {"r2SCAN": -0.02, "PBEsol": -0.024, "RPBE": -0.017}}, "sites": [{"height_ang": -1.28, "segregation_energy_eV": {"r2SCAN": 0.023, "PBEsol": 0.012, "RPBE": 0.022}, "r2SCAN": {"without_the_guest": {"stacking": "cubic", "neighbours_ang": "3 Hf at 3.144, 3 Hf at 3.160, 6 Hf at 3.199"}, "neighbours_ang": "3 Hf at 3.113, 3 Hf at 3.123, 6 Hf at 3.174", "move_off_the_site_ang": 0.01, "segregation_on_the_coarser_mesh_eV": 0.025}}, {"height_ang": -3.83, "segregation_energy_eV": {"r2SCAN": -0.02, "PBEsol": -0.024, "RPBE": -0.017}, "r2SCAN": {"without_the_guest": {"stacking": "hexagonal", "neighbours_ang": "3 Hf at 3.137, 3 Hf at 3.144, 6 Hf at 3.199"}, "neighbours_ang": "4 Hf at 3.102, 2 Hf at 3.105, 6 Hf at 3.177", "move_off_the_site_ang": 0.0, "segregation_on_the_coarser_mesh_eV": -0.017}}, {"height_ang": -8.88, "segregation_energy_eV": {"r2SCAN": -0.001}, "r2SCAN": {"without_the_guest": {"stacking": "hexagonal", "neighbours_ang": "3 Hf at 3.123, 3 Hf at 3.130, 6 Hf at 3.199"}, "neighbours_ang": "3 Hf at 3.084, 3 Hf at 3.095, 6 Hf at 3.175", "move_off_the_site_ang": 0.0, "segregation_on_the_coarser_mesh_eV": 0.001}}, {"height_ang": -11.41, "role": "the reference", "stands_at_eV": 0.0, "r2SCAN": {"without_the_guest": {"stacking": "hexagonal", "neighbours_ang": "3 Hf at 3.125, 3 Hf at 3.130, 6 Hf at 3.199"}, "neighbours_ang": "3 Hf at 3.086, 3 Hf at 3.095, 6 Hf at 3.175", "move_off_the_site_ang": 0.0}}], "change_in_the_fault's_energy_for_each_percent_of_those_sites_mJ_per_m2": {"about": "It's an estimate for dilute guests spread at random, with no segregation. One part sums the energies on the 4 atomic planes of Hf nearest the fault, and is uncertain by about 0.4, from the reference alone. The other is from the fault's own stress, as each per cent changes the lattice by −0.07%, taken as alike along all axes.", "r2SCAN": -0.6, "its_parts": {"from_the_sites": 0.1, "from_the_lattice": -0.7}}, "relaxation_volume_at_the_reference_from_the_cell's_pressure_r2SCAN_ang3": -4.7, "clean_fault_r2SCAN": {"energy_mJ_per_m2": 346, "expansion_along_the_normal_ang": 0.1, "volume_for_each_site_ang3": 22.45}, "perfect_crystal_r2SCAN": {"space_group": "P6_3/mmc (194)", "unstrained_cell_to_which_the_indices_refer": {"a_ang": 3.198, "b_ang": 3.198, "c_ang": 5.047, "alpha": 90.0, "beta": 90.0, "gamma": 120.0}, "bulk_modulus_at_fixed_shape_and_sites_GPa": 110}, "structures_r2SCAN": {"about": "The atoms are those nearest the guest, in Å from it, with z along the fault's normal.", "cell_ang": [[9.596, -5.54, 0.0], [0.0, 11.08, 0.0], [-1.599, -0.923, 25.337]], "at_a_height_of_-1.28_ang": ["Ti 0.000 0.000 0.000", "Hf -1.573 -0.908 -2.527", "Hf 1.577 -0.908 -2.526", "Hf 0.002 1.820 -2.526", "Hf 0.002 -1.829 2.530", "Hf -1.583 0.916 2.530", "Hf 1.587 0.916 2.531", "Hf 1.588 2.749 -0.010", "Hf 3.174 0.000 -0.010", "Hf -1.586 -2.749 -0.010", "Hf 1.587 -2.749 -0.010", "Hf -3.174 0.001 -0.010", "Hf -1.587 2.749 -0.010", "Hf 0.002 -3.702 -2.550", "Hf -3.205 1.853 -2.550", "Hf 3.209 1.853 -2.550", "Hf -3.203 -1.849 2.559", "Hf 3.207 -1.849 2.559", "Hf 0.002 3.702 2.559", "Hf 0.000 0.000 -5.074", "Hf -1.597 -0.922 5.092", "Hf 1.597 -0.922 5.092", "Hf 0.000 1.844 5.092", "Hf 3.200 -3.686 -2.545", "Hf -1.592 4.615 -2.545", "Hf -1.599 -4.609 2.553", "Hf 4.794 -0.925 -2.545", "Hf -4.791 0.920 2.553", "Hf 1.596 4.615 -2.545", "Hf 1.603 -4.609 2.553"], "at_the_reference": ["Ti 0.000 0.000 0.000", "Hf -1.574 -0.909 -2.493", "Hf 1.577 -0.909 -2.493", "Hf 0.001 1.821 -2.493", "Hf -1.575 -0.909 2.503", "Hf 1.578 -0.909 2.503", "Hf 0.002 1.821 2.503", "Hf 1.596 2.745 0.001", "Hf 3.175 0.010 0.001", "Hf -1.579 -2.755 0.001", "Hf 1.579 -2.755 0.001", "Hf -3.175 0.010 0.001", "Hf -1.596 2.745 0.001", "Hf 0.002 -3.700 -2.517", "Hf -3.204 1.851 -2.517", "Hf 3.207 1.851 -2.516", "Hf 0.002 -3.700 2.527", "Hf -3.203 1.851 2.527", "Hf 3.207 1.851 2.527", "Hf 0.000 0.000 5.035", "Hf 0.000 0.000 -5.035", "Hf 3.195 -3.687 -2.510", "Hf -1.595 4.610 -2.510", "Hf 4.792 -0.921 -2.510", "Hf 1.598 4.610 -2.510", "Hf -4.789 -0.921 2.521", "Hf -3.192 -3.687 2.521", "Hf 3.195 -3.686 2.521", "Hf -1.595 4.610 2.521", "Hf -4.795 -2.768 0.001"]}, "run_times": ["r²SCAN relaxation of the perfect crystal, in the DFT code (2 atoms): 20 s on 8 vCPUs (AMD EPYC).", "r²SCAN relaxation of a fault, with single points of it and of the perfect crystal, in the DFT code (10 atoms): 717 s on 16 vCPUs (Intel Xeon).", "a search of a guest's sites and forms on the learned potential PET-MAD (120 atoms): 18 s on 16 vCPUs (Intel Xeon).", "r²SCAN runs of the wide cell without a guest, in the DFT code, 2 runs (120 atoms): 723 to 1,050 s each on 16 vCPUs (Intel Xeon, Intel Xeon Platinum 8259CL).", "r²SCAN relaxation and single point of a guest at one site, in the DFT code, 4 runs (120 atoms): 2,219 to 4,050 s each on 16 vCPUs (AMD EPYC).", "PBEsol search for the perfect crystal's volume, in the DFT code (2 atoms): 12 s on 8 vCPUs (Intel Xeon).", "PBEsol single points on r²SCAN's structures, in the DFT code, 3 runs (120 atoms): 1,428 to 2,047 s each on 16 vCPUs (Intel Xeon).", "RPBE search for the perfect crystal's volume, in the DFT code (2 atoms): 15 s on 8 vCPUs (Intel Xeon).", "RPBE single points on r²SCAN's structures, in the DFT code, 3 runs (120 atoms): 1,426 to 1,748 s each on 16 vCPUs (Intel Xeon)."]}